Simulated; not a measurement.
{"formula": "Ca2Ge3O8", "space_group": "C2/m", "property": "point defect", "of": {"defect": "O vacancy", "site": ["O", "8j", 0.0983, 0.2205, 0.8899]}, "method": {"name": "r²SCAN supercell at one k-point, searched from several starting structures in PBEsol, corrected for its size, and set against HSE06's band edges", "program": "VASP 6.6.1, with our DFT code for the band edges and the permittivity, and pydefect 0.10.1 for the correction", "known_error": "Seven anion vacancies' levels were 0.6 eV from measured ones on average; formation energies were 0.5 eV off for Schottky and Frenkel pairs, nearly all in halides, and a like calculation of neutral oxygen vacancies was 0.8 eV off."}, "notes": ["Charges from +2 to 0 were calculated, in a supercell of 78 atoms whose images lie 9.8 Å apart. There, at one mean-value k-point, away from Γ, VASP relaxed nine defect structures with PBEsol, and then, with r²SCAN, the best at each charge that the defect held. A relaxation stops, often at its first step in the second functional, once it is predicted to gain under 4 meV more in the first or 8 meV in the second, and that gain is counted. One that runs out of steps may have up to 50 meV left. The size correction (after Kumagai and Oba) uses a static permittivity of 8.2 to 12.4 by axis. Of three sites it is on the one that is lowest at a charge of +2, by 0.17 and 0.44 eV in PBEsol. Its other charges were started only there, and on another site its levels may differ.", "The remaining notes are on the crystal's structure and ground state.", "The gap in r²SCAN is typically 20 to 30% too narrow, by our tests."], "caution": "Some of these results are doubtful; see the notes after them.", "structure": {"cell": {"a": 11.143, "b": 5.88, "c": 4.92, "beta": 110.17}, "sites": [["Ca", "4i", 0.2771, 0, 0.8354], ["Ge", "2a", 0, 0, 0], ["Ge", "4h", 0, 0.2642, 0.5], ["O", "4i", 0.0972, 0, 0.4031], ["O", "4i", 0.3948, 0, 0.5387], ["O", "8j", 0.0983, 0.2205, 0.8899]], "relaxed_in": "r²SCAN", "starting_structure": "a calculated one from the Open Quantum Materials Database"}, "values": {"host_band_gap_eV": 5.06, "stable_charges": [2, 0], "further_charges_may_be_stable": true, "transition_levels": [{"charges": "+2/0", "above_valence_band_eV": 2.86, "below_conduction_band_eV": 2.2}], "formation_energy_with_fermi_level_at_valence_band_top_eV": {"+2": -3.81, "+1": -0.78, "0": 1.91}, "formation_energy_with_fermi_level_in_mid_gap_eV": 1.25, "growth_for_these_energies": {"favours_the_defect": "most", "chemical_potentials_from_elements_at_0_K_eV": {"O": -2.8}, "in_equilibrium_with": ["the phases into which the crystal would decompose, in its place", "elemental Ge", "solid CaGe₂O₅ from the Materials Project", "solid CaGeO₃ from the Materials Project"]}, "opposite_growth": {"chemical_potentials_from_elements_at_0_K_eV": {"O": -1.1}, "in_equilibrium_with": ["the phases into which the crystal would decompose, in its place", "O₂ gas at 1000 K and 1 bar"], "adds_to_formation_energy_eV": 1.7}, "capture_of_a_carrier": {"charge_before": 0, "captures": "hole", "zero_phonon_line_eV": 2.69, "relaxation_energy_eV": 1.44, "mean_phonon_energy_meV": 47, "huang_rhys_factor": 30.6, "classical_barrier_to_nonradiative_capture_eV": 0.27, "emission_peak_if_radiative_eV": 1.25, "emission_width_at_300_K_eV": 0.72}}, "ground_state": {"method": "r²SCAN", "program": "our DFT code", "energy_above_hull_meV_per_atom": 18, "magnetic_order": "none"}, "notes_on_the_results": {"notes": ["Aligned by the mean electrostatic potential, HSE06's valence-band top lies 0.85 eV below r²SCAN's, and its conduction-band bottom 0.35 eV above r²SCAN's, whose gap is 3.87 eV with the supercell's settings. Unless it is said below, a deep level stays put while those edges move, so its depth changes by that edge's shift.", "The level (+2/0) takes more than one electron at once (negative U), and there the charge +1 lies 0.17 eV higher.", "At a charge of +2, its 2 nearest Ge (at first 1.88 Å away) move about 0.25 Å outwards, and its nearest Ca (at first 2.27 Å away) moves about 0.1 Å outwards. At a charge of 0, its 2 nearest Ge (at first 1.88 Å away) move by up to 0.1 Å outwards and 0.2 Å inwards, and its nearest Ca (at first 2.27 Å away) moves by under 0.05 Å on average.", "These energies put the crystal 18 meV per atom above its competing phases of other formulas, which is within the functional's error, so it is taken as level with them, which narrows the chemical potentials' range or fixes them.", "At a charge of 0 the defect can capture a hole from the valence-band top, which frees 2.69 eV. The atoms then move, by 3.4 amu^½ Å in mass-weighted distance, and give 1.44 eV to phonons, so the emission peaks at 1.25 eV. Of that relaxation, 0.38 eV is the correction for the cell's size, mostly for the ions' polarisation beyond it. The motion and its forces are only those within the cell. By the forces that set off that motion, the phonons' mean energy is 47 meV, and so the Huang–Rhys factor is 31. That makes the band 0.61 eV wide at half its height in the cold, and 0.72 eV at 300 K. The two states' parabolas cross 0.27 eV up, which is the classical barrier to capture without light. Any error in HSE06's gap passes into these energies. This capture is at the level (+1/0), 2.69 eV above the valence-band top and 2.37 eV below the conduction-band bottom. That isn't among the levels above, since the state at a charge of +1 misses being stable by 0.17 eV where it comes nearest. In that state, with one unpaired electron and 60% of the atoms' spin on one Ge and two O, its 2 nearest Ge (at first 1.88 Å away) move about 0.1 Å outwards, and its nearest Ca (at first 2.27 Å away) moves about 0.05 Å outwards. Stiff modes rule the phonons' mean energy, so the Huang–Rhys factor is a lower bound. The hole is taken from its band's edge, though by this method it first traps itself in this crystal, by 0.81 eV, which would lower the zero-phonon line by as much. In our tests in GaN, this method's emission peaks were 0.15 to 0.9 eV too low.", "No run was made at a negative charge, since the search stops where PBEsol shows no level of the defect's own for more electrons, so such a state isn't ruled out.", "O₂ is taken as no richer than at 1000 K and 1 bar, and all else is at 0 K. With the Fermi level less than 1.91 eV above the valence-band top its energy is below zero, so it would form until it had pushed the Fermi level back.", "HSE06 often makes so wide a gap too narrow, by a few tenths of an eV or, in the widest, by over 2 eV, so levels may lie further from one edge or both than is given, and one just inside the true gap may be missed. The edges' error also passes into the formation energies of charged states, and of those with a shallow or localised carrier."]}, "run_times": {"this_property": ["Our DFT code, r²SCAN single point (13 atoms, 60 k-points): 5 s on 4 vCPUs (Intel Xeon).", "Our DFT code, HSE06 single point with band energies (13 atoms, 32 k-points, bands at 4 k-points): 42 s on 16 vCPUs (AMD EPYC).", "Our DFT code, r²SCAN single point with band energies (13 atoms, 135 k-points, bands at 4 k-points): 11 s on 4 vCPUs (AMD EPYC).", "Our DFT code, r²SCAN DFPT Γ-point phonons, permittivity and Born charges with their ground state (13 atoms, 60 k-points, further k-points of its own for the field's response): 46 s on 4 vCPUs (Intel Xeon 6975P-C).", "pydefect, finite-size charge corrections, 10 runs: 2 to 4 s each on 4 vCPUs, summing to 27 s.", "Its runs, timed or not, include those on the perfect crystal, and any on an element, but not those behind its hull of competing phases."]}}